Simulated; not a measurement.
{"formula": "Cd2SnSiAs4", "space_group": "I-4", "property": "point defect", "of": {"defect": "In on Cd's site", "site": ["Cd", "2a", 0, 0, 0]}, "method": {"name": "HSE06 supercell at one k-point, with the atoms held where r²SCAN+rVV10 left them after a search in PBEsol, and corrected for its size", "program": "VASP 6.6.1, with our DFT code for the band gap and the permittivities, and pydefect 0.10.1 for the correction", "known_error": "Twenty donors' levels were 0.13 eV from measured ones on average, but the eight deeper than 0.1 eV were 0.3 off and the worst 1.2."}, "notes": ["Only the nearest neighbours are listed, so longer bonds may be left out.", "A shallow level's depth isn't the hybrid's own, since the model takes its mass and permittivity from the study in r²SCAN."], "caution": "Some of these results are doubtful; see the notes after them.", "structure": {"cell": {"a": 6, "c": 11.447}, "sites": [["Cd", "2a", 0, 0, 0], ["Cd", "2c", 0, 0.5, 0.25], ["Sn", "2b", 0, 0, 0.5], ["Si", "2d", 0, 0.5, 0.75], ["As", "8g", 0.2279, 0.2697, 0.6333]], "relaxed_in": "r²SCAN+rVV10", "starting_structure": "a calculated one, made by putting other elements into a structure from the Materials Project or the Crystallography Open Database and relaxing it with the learned potential PET-OMat"}, "values": {"host_band_gap_eV": 0.91, "stable_charges": [1, 0], "transition_levels": [{"charges": "+1/0", "above_valence_band_eV": 0.91, "below_conduction_band_eV": 0.0, "kind": "shallow donor"}]}, "ground_state": {"method": "r²SCAN+rVV10", "program": "our DFT code", "energy_above_hull_meV_per_atom": 2, "magnetic_order": "none"}, "notes_on_the_results": {"notes": ["Charges from +1 to −1 were calculated, in a supercell of 48 atoms whose images lie 11.1 Å apart. There, at one mean-value k-point, away from Γ, VASP relaxed ten defect structures with PBEsol, and then, with r²SCAN+rVV10, the best at each charge that the defect held. A relaxation stops, often at its first step in the second functional, once it is predicted to gain under 4 meV more in the first or 8 meV in the second, and that gain is counted. One that runs out of steps may have up to 50 meV left. The size correction (after Kumagai and Oba) uses a static permittivity of 15.1 to 15.3 by axis. Of two sites it is on the one that is lowest at a charge of +1, by 0.06 eV in PBEsol. Its other charges were started only there, and on another site its levels may differ.", "VASP then ran HSE06 on two of the defect's structures and on the perfect cell, with the atoms held. Those are the states that were stable in r²SCAN or might become so, and the hybrid hasn't tested any other charge. The valence-band top is the perfect cell's highest level, moved by r²SCAN's step from its k-point to the true top, and the gap of 0.9 eV is HSE06's by our DFT code. These values leave out spin–orbit coupling, which narrows the ground state's gap by 0.07 eV.", "As the Fermi level rises through the gap, the defect's charge goes from +1 to 0. (+1/0) is shallow: no deeper state of its electron was found, and a hydrogen-like model with a calculated band mass of 0.073 free-electron masses binds it by under 0.01 eV. No negative state was found to be stable in the gap.", "Counting from the valence-band top, the study from r²SCAN+rVV10's energies, in the same gap, has (+1/0) shallow, under 0.01 eV from the conduction-band bottom by a hydrogen-like model.", "At a charge of +1, it has 4 As at 2.63 Å, where Cd had 4 As at 2.63 Å.", "The remaining notes are on the crystal's structure and ground state.", "At its size, the gap in r²SCAN+rVV10 is typically 20 to 40% too narrow, by our tests, and can be under half the real one."]}, "run_times": {"this_property": ["Our DFT code, r²SCAN single point, 2 runs (8 atoms): 10 s (4×4×4 k-mesh) and 17 s (200 k-points) on 4 vCPUs (AMD EPYC).", "Our DFT code, r²SCAN single point with band energies, 3 runs (8 atoms, 5×5×5 k-mesh): from 9 s (bands at 4 k-points) to 34 s (bands at 97 k-points) on 4 vCPUs (AMD EPYC), summing to 54 s.", "Our DFT code, HSE06 single point with band energies (8 atoms, 75 k-points, bands at 3 k-points): 76 s on 16 vCPUs (AMD EPYC).", "Our DFT code, r²SCAN DFPT Γ-point phonons, permittivity and Born charges with their ground state (8 atoms, 200 k-points, further k-points of its own for the field's response): 2.5 min on 16 vCPUs (AMD EPYC).", "pydefect, finite-size charge corrections, 11 runs: 2 to 3 s each on 4 vCPUs, summing to 24 s.", "Its runs, timed or not, include those on the perfect crystal, and the semilocal search for the defect's structures."]}}